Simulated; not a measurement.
{"formula": "BiCmCl6", "space_group": "C2", "property": "orbital make-up of the electronic states", "method": {"name": "r²SCAN+rVV10, with Löwdin's projections of the states", "program": "our DFT code", "known_error": "In our tests on 61 crystals, our DFT code and VASP agreed within 0.05 eV on a centre and 1 point on a share nine times in ten, but another choice of orbitals often changes a share by 10 to 60% of itself, and typically moves a centre by 0.1 eV, or by 0.3 for an early metal's d and 0.7 for a metal's p."}, "notes": ["Our DFT code projects the states on free atoms' orbitals, made orthogonal by Löwdin's method, and our own script averages over energy, so counts and shares are approximate.", "A shell's centre is the mean energy of the middle 80% of its filled states, over all its element's atoms, and its marks are the means around their 10% and 90% points. Its count includes its share of the bonds, so a formally empty shell has one too.", "Energies are from the valence-band top, and states are counted down to −12 eV, or −17 for Bi 6s, Bi 6p, Cm 6d and Cl 3p. A shell may have gaps between its marks, so its centre is a mean and needn't be a level. Weight in a distant band can pull a mark far out, and the centre too.", "In reality the 5f states of Cm are much changed by spin–orbit coupling and by correlation, which are left out, so their figures are only a rough guide.", "The shares of the highest filled and the lowest empty state are means over any states that are degenerate with them. Those within 0.3 eV can differ, since a flatter band nearby can outweigh that state.", "The rest of the states lies in shells that aren't named, such as most elements' outer s, or in no orbital, as between the atoms. Most metals' empty p shells aren't projected on, so their neighbours' counts and shares take in part of that weight.", "The d shell of Cm is wide enough to take in part of the neighbours' states, so its weight in the filled states can be too high.", "These states are calculated without spin–orbit coupling, which would split Bi 6p.", "The remaining notes are on the crystal's structure and ground state.", "Nearly all the compounds of Cm from which the hull is built are copies of like elements' compounds, so a missing competing phase is likelier than usual.", "Without spin–orbit coupling, the gap in r²SCAN+rVV10 of a compound of Pb, Bi or Po can be far wider than the real one, as it is in PbTe and Bi₂Te₃.", "With spin–orbit coupling a gap in r²SCAN+rVV10 is usually too narrow, so it needn't be nearer the real one than the gap without.", "r²SCAN+rVV10 can choose the wrong magnetic order, or give one to a crystal that really has none."], "caution": "The crystal's structure or ground state is in some doubt; see the notes after the results.", "structure": {"cell": {"a": 7.04, "b": 12.124, "c": 6.307, "beta": 111.66}, "sites": [["Bi", "2a", 0, 0, 0], ["Cm", "2a", 0, 0.3326, 0], ["Cl", "4c", 0.2276, 0.1663, 0.2598], ["Cl", "4c", 0.2409, 0.3409, 0.7485], ["Cl", "4c", 0.2417, 0.9911, 0.749]], "relaxed_in": "r²SCAN+rVV10", "starting_structure": "a guess, made by putting other elements into another crystal's structure, with its cell estimated from like compounds, by learned potentials and a fit to DFT's volumes"}, "values": {"filled_shells": {"Bi 6s": {"electrons_per_atom": 2.0, "centre_eV": -8.71, "lower_mark_eV": -12.7, "upper_mark_eV": -1.0}, "Bi 6p": {"electrons_per_atom": 1.8, "centre_eV": null, "lower_mark_eV": null, "upper_mark_eV": -2.8}, "Cm 6d": {"electrons_per_atom": 1.7, "centre_eV": null, "lower_mark_eV": null, "upper_mark_eV": -1.2}, "Cm 5f": {"electrons_per_atom": 7.1, "centre_eV": -1.39, "lower_mark_eV": -2.1, "upper_mark_eV": -0.5}, "Cl 3p": {"electrons_per_atom": 5.4, "centre_eV": -1.72, "lower_mark_eV": -3.2, "upper_mark_eV": -0.6}}, "shares_within_0.3_eV_of_the_valence_band_top_percent": {"Cl 3p": 74, "Cm 5f": 14, "Bi 6s": 10, "Cm 6d": 2, "the rest": 1}, "shares_within_0.3_eV_of_the_conduction_band_bottom_percent": {"Cm 5f": 94, "Bi 6p": 2, "Cl 3p": 2, "the rest": 2}, "shares_of_the_highest_filled_state_percent": {"Cl 3p": 75, "Cm 5f": 12, "Bi 6s": 11, "Cm 6d": 2}, "shares_of_the_lowest_empty_state_percent": {"Cm 5f": 94, "Bi 6p": 3, "Cl 3p": 1, "the rest": 2}, "other_spins_edge_below_the_valence_band_top_eV": 0.16, "other_spins_edge_above_the_conduction_band_bottom_eV": 0.57, "top_and_bottom_have_opposite_spins": true}, "ground_state": {"method": "r²SCAN+rVV10", "program": "our DFT code", "energy_above_hull_meV_per_atom": 65, "magnetic_order": "ferromagnetic", "kind_of_order_is_decided_in_this_method": false}, "notes_on_the_results": {"notes": ["Part of Bi 6p lies far down, among the s bands, which pull its lower mark down to −14.0 eV, and can pull its centre too, which comes out at −4.47 eV, so neither is given as a value.", "Part of Cm 6d lies far down, among the s bands, which pull its lower mark down to −14.1 eV, and can pull its centre too, which comes out at −4.47 eV, so neither is given as a value.", "The remaining notes are on the crystal's structure and ground state.", "The magnetic order is undecided, since the lowest states are too close to rank with confidence.", "The gap depends on the order: in r²SCAN+rVV10 and on the same k-points, another state, with opposed spins and no net moment, has a gap that is 0.07 eV wider."]}, "run_times": {"this_property": ["Our DFT code, r²SCAN+rVV10 single point with density of states (8 atoms, 5×5×5 k-mesh, 10×10×10 k-mesh for the density of states, spin-polarised): 2.2 min on 16 vCPUs (Intel Xeon)."]}}